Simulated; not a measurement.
{"formula": "Na2SrHgF8", "space_group": "P2/m", "property": "refractive index and optical absorption", "method": {"name": "r²SCAN by independent particles, moved to HSE06's gap, without excitons, local fields, phonons or spin–orbit coupling", "program": "dft", "known_error": "We have no test on magnets, and in our tests on 54 other crystals with direct gaps over 1.2 eV, it missed the refractive index measured below the gap by 3% on average."}, "notes": ["The onsets share the error of HSE06's gap. We have no test on such magnets, and in our tests on 44 magnetic insulators of 3d metals HSE06 missed the measured gap by 0.7 eV on average.", "The remaining notes are on the crystal's structure and ground state.", "r²SCAN can choose the wrong magnetic order, or give one to a crystal that really has none."], "caution": "Some of these results are doubtful; see the notes after them.", "structure": {"cell": {"a": 4.063, "b": 7.641, "c": 5.486, "beta": 95.26}, "sites": [["Na", "2i", 0, 0.2476, 0], ["Sr", "1g", 0.5, 0, 0.5], ["Hg", "1h", 0.5, 0.5, 0.5], ["F", "2m", 0.0189, 0, 0.7543], ["F", "2n", 0.0637, 0.5, 0.2667], ["F", "4o", 0.4479, 0.2819, 0.7367]], "relaxed_in": "r²SCAN", "starting_structure": "a calculated one from the Alexandria database"}, "values": {"refractive_index_at_long_wavelengths": 2.1, "electronic_permittivity": 4.4, "refractive_index_at_589_nm": 1.77, "refractive_index_at_589_nm_by_polarisation": {"along b": 1.63, "at 35° from a": 1.47, "at 40° from c": 2.25}, "birefringence_at_long_wavelengths": 0.469, "birefringence_at_589_nm": 0.777, "abbe_number": null, "onset_of_direct_absorption_at_1_per_μm_eV": 1.08, "onset_above_band_gap_eV": 0.06, "onset_of_direct_absorption_at_10_per_μm_eV": 1.64, "direct_absorption_at_589_nm_per_μm": 14, "efficiency_of_an_ideal_solar_cell_0.5_μm_thick_by_direct_absorption_percent": 27.0}, "ground_state": {"method": "r²SCAN", "program": "dft", "energy_above_hull_meV_per_atom": 51, "magnetic_order": "antiferromagnetic", "kind_of_order_is_decided_in_this_method": false}, "notes_on_the_results": {"notes": ["Every transition is moved up by 0.91 eV, which makes the least direct gap 1.08 eV, as in HSE06. The band gap in HSE06 is 1.02 eV, and without phonons nothing is absorbed between the two.", "The transition across r²SCAN's least direct gap is forbidden or nearly so: its Kane energy 2|p|²/m is under 0.01 eV. No transition at that point up to 3.0 eV higher has a mean Kane energy of 1 eV.", "Up to 8 eV, the mean ε₂, smoothed by 0.1 eV, has peaks of 6.1 at 1.8 eV, 5.4 at 2.9 eV and 4.1 at 4.4 eV.", "Light of 589 nm lies above the direct gap, so the index there is the real part of a complex one, which we haven't tested and which can change fast with the wavelength. The mean index doesn't rise from 656 nm to 486, where it is 1.97 and 1.71, so it has no Abbe number.", "Sunlight (AM1.5G) offers 47.2 mA/cm² above the band gap of 1.02 eV, of which a film 500 nm thick on a mirror, with no reflection at its front, absorbs 40.4 by direct transitions. With only the radiative loss of a perfect absorber with that gap, a film's efficiency would be 27.0%. That is as uncertain as the absorption near the edge.", "The shift exceeds the gap that it corrects, so the strength of the absorption near the edge is uncertain. Where that absorption is strong, the index is uncertain too, even at long wavelengths. In a magnet one shift for all transitions is crude, and those within an ion's own shell, which colour many such crystals, are missing. If p, d or f levels of Hg form a band edge, spin–orbit coupling mixes them, which can brighten a weak or forbidden transition, though not one that parity forbids.", "The remaining notes are on the crystal's structure and ground state.", "The magnetic order is undecided, since the lowest states are too close to rank with confidence.", "In r²SCAN, a gap as narrow as this crystal's is often half the real one, or less."]}, "run_times": {"this_property": ["HSE06 single point with band energies (24 atoms, 24 k-points, bands at 6 k-points, spin-polarised): 2.6 min on 16 vCPUs (Intel Xeon).", "r²SCAN single point with independent-particle optics (24 atoms, 288 k-points, 144-point k-mesh for the optics, 187 bands, k·p interpolation between the k-points, spin-polarised): 4.0 min on 16 vCPUs (Intel Xeon).", "r²SCAN single point with independent-particle optics (24 atoms, 288 k-points, 1 k-point for the optics, 38 empty bands, spin-polarised): 2.7 min on 16 vCPUs (Intel Xeon).", "Together these used 2.5 vCPU-hours."]}}